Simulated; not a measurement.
{"material": "ScPt₃ on Si(111)", "family": "metallic compounds on silicon and germanium", "design": {"semiconductor": "Si", "face": "(111)", "contact": "ScPt3"}, "name": "ScPt₃ on Si(111)", "semiconductor": "Si", "semiconductor_face": "(111)", "contact": "ScPt3", "contact_structure": "relaxed from COD 1523300", "contact_space_group": "Pm-3m", "spin": "none, so any magnetic order is left out", "terminating_element": null, "segregated_element": null, "method": "Periodic cells of alternating semiconductor and contact, each with two interfaces and its own orientation of the contact, which takes the strain. The learned potential PET-MAD chose each cell's endings and arrangement. Our DFT code then relaxed all but the semiconductor's middle in r²SCAN (PAW, 480 eV). A barrier joins r²SCAN's Fermi level to the bulk's HSE06 band edges through the electrostatic potential in that middle, with spin–orbit coupling in the valence edge. It and the interface energy are means of the cell's two interfaces. The interface energy is against the bulk semiconductor and the strained contact, whose strain energy is the learned potential's, at the chemical potentials given, which are in the middle of any range that is left free, and against the pure element for any added atoms. That with no reservoir has each cell at the potentials that favour it least, of those that the two crystals allow. A relaxation has settled once its forces are under 0.12 eV/Å and the next step promises under 0.03 eV, or once they are under 0.35 eV/Å and two steps have gained under 0.03 eV.", "check_against_measurements": {"summary": "This method failed its comparison with measurements on such contacts. Against published barriers of 12 compound contacts on Si and Ge, half of them sputtered nitrides and most with one reading, it was 0.30 eV off (root mean square). The difference between two contacts was 0.36 eV off, which is worse than the 0.26 eV of predicting none, and had the right sign in only 7 of 18 pairs that differ by 0.2 eV or more. Three of the nitrides, including the worst miss, had an amorphous layer at the interface, which the calculation lacks, but it fails without them too. SiGe and interface energies are unchecked. So these values are this method's, and aren't known to be a real contact's.", "properties": {}}, "notes": ["every interface is clean and at 0 K; the search lets the outer 3 to 4 Å of each crystal mix, which for a reactive metal can take up most or all of the contact, as that may be only 11 Å thick", "the search is short and can miss the lowest arrangement, and the barriers have no image lowering or band bending", "the k-mesh is shifted to leave out the zone's centre, so states at a band's very edge aren't sampled; a negative barrier means that the Fermi level lies in the band, and its size is rough", "VASP supplied the band edges' small steps from the k-mesh to the true extrema, and the spin–orbit shift"], "caution": "Some of these results are doubtful; see the notes after them.", "electron_barrier_eV": 0.77, "hole_barrier_eV": 0.34, "hse06_band_gap_eV": 1.12, "interface_energy_J_per_m2": -0.24, "interface_energy_with_no_reservoir_J_per_m2": 0.03, "values_are": "means over the cells", "cells_without_a_result": 0, "barrier_standard_error_eV": 0.1, "barrier_standard_error_is": "from the 0.14 eV by which such a contact's cells usually scatter", "chemical_potentials_against_the_elements_eV": {"Si": 0.0, "Sc": -2.26, "Pt": -0.75}, "cells": [{"contact_face": "(110)", "contact_strains_percent": [5.8, -5.2], "area_angstrom2": 89.7, "formula": "Pt57Sc17Si103", "electron_barrier_eV": 0.78, "hole_barrier_eV": 0.34, "interface_energy_J_per_m2": -0.39, "rough_electron_barriers_at_the_semiconductors_upper_and_lower_faces_from_the_field_in_its_middle_eV": [0.87, 0.69], "k_mesh": [4, 2, 1], "largest_force_eV_per_angstrom": 0.086, "relaxation_settled": true, "thickest_mixed_layer_angstrom": 2.9, "contact_atoms": 74, "contact_atoms_over_3.6_angstrom_from_the_semiconductors": 28, "structure_from_the_learned_potential": {"lattice_angstrom": [[0.0, 6.662, 0.0], [-13.463, -3.331, 0.0], [-2.265, -2.866, 35.684]], "species": ["Pt", "Pt", "Pt", "Pt", "Pt", "Pt", "Pt", "Pt", "Sc", "Pt", "Pt", "Sc", "Sc", "Pt", "Pt", "Sc", "Si", "Si", "Pt", "Pt", "Pt", "Pt", "Pt", "Pt", "Pt", "Si", "Pt", "Si", "Pt", "Si", "Si", "Sc", "Si", "Si", "Si", "Si", "Si", "Si", "Si", "Si", "Si", "Si", "Si", "Si", "Si", "Si", "Si", "Si", "Si", "Si", "Si", "Si", "Si", "Si", "Si", "Si", "Si", "Si", "Si", "Si", "Si", "Si", "Si", "Si", "Si", "Si", "Si", "Si", "Si", "Si", "Si", "Si", "Si", "Si", "Si", "Si", "Si", "Si", "Si", "Si", "Si", "Si", "Si", "Si", "Si", "Si", "Si", "Si", "Si", "Si", "Si", "Si", "Si", "Si", "Si", "Si", "Si", "Si", "Si", "Si", "Si", "Si", "Si", "Si", "Si", "Si", "Si", "Si", "Si", "Si", "Si", "Si", "Si", "Si", "Si", "Si", "Si", "Si", "Si", "Si", "Si", "Pt", "Pt", "Pt", "Pt", "Si", "Pt", "Si", "Pt", "Si", "Pt", "Pt", "Pt", "Si", "Si", "Si", "Si", "Si", "Pt", "Pt", "Sc", "Sc", "Sc", "Pt", "Sc", "Pt", "Pt", "Pt", "Pt", "Pt", "Pt", "Pt", "Pt", "Pt", "Pt", "Pt", "Pt", "Sc", "Sc", "Sc", "Sc", "Pt", "Pt", "Pt", "Pt", "Pt", "Pt", "Pt", "Pt", "Pt", "Pt", "Pt", "Pt", "Sc", "Sc", "Sc", "Sc"], "cartesian_positions_angstrom": [[-6.567, 1.564, -14.809], [-8.242, 3.664, -14.766], [-9.922, -0.894, -14.744], [-11.598, 1.226, -14.694], [-4.904, -0.548, -14.736], [-13.329, 3.193, -14.67], [-3.25, 4.003, -14.677], [-1.582, 1.932, -14.634], [-7.414, -0.713, -13.563], [-5.759, 3.786, -13.381], [-12.435, -1.093, -13.339], [-10.638, 3.549, -13.304], [-0.826, 4.182, -13.252], [-2.504, -0.426, -13.258], [-8.992, 1.486, -13.27], [-4.147, 1.702, -13.19], [-0.066, 0.391, -12.391], [-11.264, 0.891, -12.404], [-6.689, 1.529, -11.796], [-9.656, -0.717, -11.738], [-5.262, -0.796, -11.676], [-1.883, 1.725, -11.614], [-3.303, 4.059, -11.596], [-7.942, 3.848, -11.592], [-11.927, 2.599, -10.87], [-5.502, 3.389, -10.798], [-1.163, 5.833, -10.653], [-7.39, -0.539, -10.662], [-12.326, -0.394, -10.616], [-3.377, 0.055, -10.595], [-10.143, 4.091, -10.421], [-9.219, 1.573, -10.387], [-1.22, 3.508, -10.238], [-0.06, 6.532, -8.493], [-11.69, -0.053, -8.368], [-5.727, 3.348, -8.369], [-7.649, -0.04, -8.307], [-3.796, 0.038, -8.252], [-9.663, 3.43, -8.177], [-1.887, 3.314, -8.052], [-9.685, 1.067, -7.56], [-11.668, -2.246, -7.474], [-5.749, 1.135, -7.505], [-3.849, 4.462, -7.472], [-7.659, 4.423, -7.461], [-1.858, 1.061, -7.445], [-13.445, 1.134, -7.378], [-7.693, 4.442, -5.104], [-3.846, 4.442, -5.104], [-5.77, 1.11, -5.104], [0.0, 4.442, -5.104], [-1.923, 1.11, -5.104], [-9.616, 1.11, -5.104], [-11.539, -2.221, -5.104], [-5.77, -1.11, -4.318], [-1.923, 5.552, -4.318], [-3.846, 2.221, -4.318], [-11.539, 2.221, -4.318], [0.0, 2.221, -4.318], [-7.693, 2.221, -4.318], [-9.616, -1.11, -4.318], [-5.77, -1.11, -1.963], [-1.923, 5.552, -1.963], [-3.846, 2.221, -1.963], [-11.539, 2.221, -1.963], [0.0, 2.221, -1.963], [-7.693, 2.221, -1.963], [-9.616, -1.11, -1.963], [-3.846, 0.0, -1.178], [0.0, 6.662, -1.178], [-1.923, 3.331, -1.178], [-9.616, 3.331, -1.178], [-11.539, 0.0, -1.178], [-5.77, 3.331, -1.178], [-7.693, 0.0, -1.178], [-3.846, 0.0, 1.178], [0.0, 6.662, 1.178], [-1.923, 3.331, 1.178], [-9.616, 3.331, 1.178], [-11.539, 0.0, 1.178], [-5.77, 3.331, 1.178], [-7.693, 0.0, 1.178], [-1.923, 1.11, 1.963], [-11.539, -2.221, 1.963], [0.0, 4.442, 1.963], [-7.693, 4.442, 1.963], [-9.616, 1.11, 1.963], [-3.846, 4.442, 1.963], [-5.77, 1.11, 1.963], [-1.923, 1.11, 4.318], [-11.539, -2.221, 4.318], [0.0, 4.442, 4.318], [-7.693, 4.442, 4.318], [-9.616, 1.11, 4.318], [-3.846, 4.442, 4.318], [-5.77, 1.11, 4.318], [0.0, 2.221, 5.104], [-9.616, -1.11, 5.104], [-11.539, 2.221, 5.104], [-5.77, -1.11, 5.104], [-7.693, 2.221, 5.104], [-1.923, 5.552, 5.104], [-3.846, 2.221, 5.104], [-3.863, 2.223, 7.392], [-13.436, -1.107, 7.448], [-1.977, 5.527, 7.452], [-5.841, -1.153, 7.473], [-9.616, -1.08, 7.496], [-7.648, 2.232, 7.495], [-11.549, 2.252, 7.517], [-3.937, 0.011, 8.14], [-1.923, 3.275, 8.16], [-0.098, 0.019, 8.266], [-11.554, 0.029, 8.325], [-9.568, 3.35, 8.34], [-5.684, 3.319, 8.376], [-7.692, 0.032, 8.416], [-4.585, 0.578, 10.317], [-2.112, 3.244, 10.482], [-9.164, 0.886, 10.494], [-0.888, -0.036, 10.531], [-4.678, 3.082, 10.613], [-9.175, 3.247, 10.664], [-11.38, 0.157, 10.687], [-6.963, 0.068, 10.818], [-11.085, -2.117, 11.072], [-3.012, 5.402, 11.1], [-6.893, 2.445, 11.121], [-0.355, 4.566, 11.43], [-5.369, 5.132, 11.484], [-13.356, -1.674, 11.842], [-2.809, 1.367, 11.93], [-9.232, -1.043, 12.3], [-12.367, 2.793, 12.703], [-7.702, 3.814, 12.927], [-10.7, 0.87, 12.944], [-4.241, 0.333, 13.508], [-1.484, 2.468, 13.551], [-9.899, 3.024, 13.52], [-6.192, -1.116, 13.675], [-1.508, 6.083, 13.82], [-4.418, 3.314, 13.819], [-7.879, 1.046, 13.832], [-13.01, 0.539, 13.955], [-11.455, -1.545, 14.102], [-12.292, 2.861, 15.222], [-8.806, -1.289, 15.152], [-7.091, 3.286, 15.184], [-5.473, 1.222, 15.275], [-2.148, 3.718, 15.357], [-10.488, 0.783, 15.327], [-3.762, 5.738, 15.382], [-0.468, 1.564, 15.447], [-4.634, 3.443, 16.696], [-1.284, 5.979, 16.734], [-7.982, 0.998, 16.608], [-11.343, -1.514, 16.757], [-2.964, 1.379, 16.791], [-13.044, 0.568, 16.813], [-6.322, -1.113, 16.75], [-9.65, 3.094, 16.615], [-0.417, 1.615, 18.218], [-10.499, 0.798, 18.093], [-3.822, 5.738, 18.193], [-7.15, 3.27, 18.059], [-2.114, 3.676, 18.186], [-12.202, 2.863, 18.094], [-5.494, 1.157, 18.125], [-8.807, -1.292, 18.021], [-2.982, 1.375, 19.625], [-13.034, 0.612, 19.584], [-6.317, -1.125, 19.578], [-9.666, 3.087, 19.422], [-1.29, 5.982, 19.528], [-11.333, -1.478, 19.529], [-4.677, 3.429, 19.571], [-7.985, 0.98, 19.479]]}, "structure_relaxed_in_r2scan": {"lattice_angstrom": [[0.0, 6.662, 0.0], [-13.463, -3.331, 0.0], [-2.251, -2.867, 35.62]], "species": ["Pt", "Pt", "Pt", "Pt", "Pt", "Pt", "Pt", "Pt", "Sc", "Pt", "Pt", "Sc", "Sc", "Pt", "Pt", "Sc", "Si", "Si", "Pt", "Pt", "Pt", "Pt", "Pt", "Pt", "Pt", "Si", "Pt", "Si", "Pt", "Si", "Si", "Sc", "Si", "Si", "Si", "Si", "Si", "Si", "Si", "Si", "Si", "Si", "Si", "Si", "Si", "Si", "Si", "Si", "Si", "Si", "Si", "Si", "Si", "Si", "Si", "Si", "Si", "Si", "Si", "Si", "Si", "Si", "Si", "Si", "Si", "Si", "Si", "Si", "Si", "Si", "Si", "Si", "Si", "Si", "Si", "Si", "Si", "Si", "Si", "Si", "Si", "Si", "Si", "Si", "Si", "Si", "Si", "Si", "Si", "Si", "Si", "Si", "Si", "Si", "Si", "Si", "Si", "Si", "Si", "Si", "Si", "Si", "Si", "Si", "Si", "Si", "Si", "Si", "Si", "Si", "Si", "Si", "Si", "Si", "Si", "Si", "Si", "Si", "Si", "Si", "Si", "Pt", "Pt", "Pt", "Pt", "Si", "Pt", "Si", "Pt", "Si", "Pt", "Pt", "Pt", "Si", "Si", "Si", "Si", "Si", "Pt", "Pt", "Sc", "Sc", "Sc", "Pt", "Sc", "Pt", "Pt", "Pt", "Pt", "Pt", "Pt", "Pt", "Pt", "Pt", "Pt", "Pt", "Pt", "Sc", "Sc", "Sc", "Sc", "Pt", "Pt", "Pt", "Pt", "Pt", "Pt", "Pt", "Pt", "Pt", "Pt", "Pt", "Pt", "Sc", "Sc", "Sc", "Sc"], "cartesian_positions_angstrom": [[-6.576, 1.564, -14.759], [-8.242, 3.668, -14.728], [-9.931, -0.894, -14.711], [-11.608, 1.228, -14.661], [-4.918, -0.554, -14.706], [-13.341, 3.194, -14.646], [-3.248, 4.005, -14.658], [-1.584, 1.939, -14.625], [-7.435, -0.709, -13.537], [-5.768, 3.81, -13.332], [-12.449, -1.096, -13.306], [-10.656, 3.552, -13.276], [-0.821, 4.182, -13.22], [-2.499, -0.424, -13.263], [-9.017, 1.481, -13.265], [-4.154, 1.699, -13.212], [-0.045, 0.354, -12.364], [-11.281, 0.887, -12.368], [-6.7, 1.536, -11.807], [-9.682, -0.719, -11.715], [-5.238, -0.735, -11.688], [-1.846, 1.741, -11.689], [-3.335, 4.052, -11.659], [-7.991, 3.836, -11.575], [-11.962, 2.569, -10.84], [-5.553, 3.441, -10.796], [-1.206, 5.811, -10.64], [-7.374, -0.546, -10.661], [-12.345, -0.389, -10.579], [-3.354, 0.116, -10.601], [-10.182, 4.086, -10.398], [-9.194, 1.582, -10.352], [-1.256, 3.488, -10.23], [-0.06, 6.513, -8.482], [-11.701, -0.047, -8.351], [-5.717, 3.349, -8.371], [-7.65, -0.04, -8.31], [-3.793, 0.051, -8.258], [-9.665, 3.429, -8.168], [-1.882, 3.313, -8.028], [-9.695, 1.056, -7.549], [-11.676, -2.252, -7.472], [-5.749, 1.139, -7.511], [-3.842, 4.467, -7.476], [-7.654, 4.417, -7.469], [-1.848, 1.06, -7.446], [-13.443, 1.135, -7.367], [-7.693, 4.442, -5.104], [-3.846, 4.442, -5.104], [-5.77, 1.11, -5.104], [0.0, 4.442, -5.104], [-1.923, 1.11, -5.104], [-9.616, 1.11, -5.104], [-11.539, -2.221, -5.104], [-5.77, -1.11, -4.318], [-1.923, 5.552, -4.318], [-3.846, 2.221, -4.318], [-11.539, 2.221, -4.318], [0.0, 2.221, -4.318], [-7.693, 2.221, -4.318], [-9.616, -1.11, -4.318], [-5.77, -1.11, -1.963], [-1.923, 5.552, -1.963], [-3.846, 2.221, -1.963], [-11.539, 2.221, -1.963], [0.0, 2.221, -1.963], [-7.693, 2.221, -1.963], [-9.616, -1.11, -1.963], [-3.846, 0.0, -1.178], [0.0, 6.662, -1.178], [-1.923, 3.331, -1.178], [-9.616, 3.331, -1.178], [-11.539, 0.0, -1.178], [-5.77, 3.331, -1.178], [-7.693, 0.0, -1.178], [-3.846, 0.0, 1.178], [0.0, 6.662, 1.178], [-1.923, 3.331, 1.178], [-9.616, 3.331, 1.178], [-11.539, 0.0, 1.178], [-5.77, 3.331, 1.178], [-7.693, 0.0, 1.178], [-1.923, 1.11, 1.963], [-11.539, -2.221, 1.963], [0.0, 4.442, 1.963], [-7.693, 4.442, 1.963], [-9.616, 1.11, 1.963], [-3.846, 4.442, 1.963], [-5.77, 1.11, 1.963], [-1.923, 1.11, 4.318], [-11.539, -2.221, 4.318], [0.0, 4.442, 4.318], [-7.693, 4.442, 4.318], [-9.616, 1.11, 4.318], [-3.846, 4.442, 4.318], [-5.77, 1.11, 4.318], [0.0, 2.221, 5.104], [-9.616, -1.11, 5.104], [-11.539, 2.221, 5.104], [-5.77, -1.11, 5.104], [-7.693, 2.221, 5.104], [-1.923, 5.552, 5.104], [-3.846, 2.221, 5.104], [-3.864, 2.22, 7.398], [-13.444, -1.108, 7.45], [-1.981, 5.526, 7.455], [-5.847, -1.148, 7.476], [-9.617, -1.086, 7.496], [-7.65, 2.225, 7.494], [-11.551, 2.255, 7.518], [-3.936, 0.003, 8.126], [-1.921, 3.273, 8.164], [-0.104, 0.015, 8.273], [-11.556, 0.028, 8.284], [-9.567, 3.34, 8.318], [-5.7, 3.32, 8.361], [-7.698, 0.022, 8.398], [-4.538, 0.544, 10.32], [-2.07, 3.224, 10.496], [-9.12, 0.852, 10.479], [-0.912, -0.017, 10.549], [-4.71, 3.071, 10.604], [-9.23, 3.199, 10.67], [-11.331, 0.157, 10.645], [-6.925, 0.086, 10.84], [-11.123, -2.097, 10.989], [-2.948, 5.343, 11.136], [-6.933, 2.472, 11.166], [-0.279, 4.587, 11.379], [-5.322, 5.148, 11.477], [-13.349, -1.674, 11.834], [-2.824, 1.374, 11.936], [-9.278, -1.058, 12.301], [-12.369, 2.795, 12.726], [-7.712, 3.864, 12.968], [-10.71, 0.851, 12.94], [-4.254, 0.394, 13.53], [-1.495, 2.443, 13.553], [-9.905, 2.984, 13.54], [-6.12, -1.119, 13.693], [-1.54, 6.074, 13.781], [-4.398, 3.339, 13.814], [-7.821, 1.047, 13.79], [-13.014, 0.517, 13.927], [-11.439, -1.556, 14.093], [-12.31, 2.843, 15.219], [-8.783, -1.271, 15.131], [-7.083, 3.302, 15.196], [-5.452, 1.236, 15.319], [-2.138, 3.717, 15.339], [-10.498, 0.774, 15.312], [-3.747, 5.758, 15.371], [-0.47, 1.56, 15.434], [-4.615, 3.464, 16.686], [-1.28, 5.977, 16.709], [-7.99, 1.001, 16.59], [-11.352, -1.51, 16.738], [-2.952, 1.392, 16.802], [-13.04, 0.569, 16.796], [-6.316, -1.103, 16.746], [-9.655, 3.1, 16.615], [-0.419, 1.626, 18.198], [-10.503, 0.805, 18.066], [-3.799, 5.755, 18.165], [-7.141, 3.273, 18.038], [-2.109, 3.684, 18.152], [-12.205, 2.874, 18.064], [-5.486, 1.158, 18.114], [-8.805, -1.29, 18.0], [-2.96, 1.38, 19.603], [-13.023, 0.61, 19.568], [-6.323, -1.128, 19.544], [-9.66, 3.087, 19.394], [-1.271, 5.981, 19.508], [-11.325, -1.475, 19.503], [-4.679, 3.44, 19.534], [-7.989, 0.98, 19.458]]}}, {"contact_face": "(111)", "contact_strains_percent": [4.5, 4.5], "area_angstrom2": 89.7, "formula": "Pt56Sc18Si99", "electron_barrier_eV": 0.77, "hole_barrier_eV": 0.35, "interface_energy_J_per_m2": -0.09, "rough_electron_barriers_at_the_semiconductors_upper_and_lower_faces_from_the_field_in_its_middle_eV": [0.89, 0.65], "k_mesh": [4, 4, 1], "largest_force_eV_per_angstrom": 0.044, "relaxation_settled": true, "thickest_mixed_layer_angstrom": 2.6, "contact_atoms": 74, "contact_atoms_over_3.6_angstrom_from_the_semiconductors": 31, "structure_from_the_learned_potential": {"lattice_angstrom": [[-1.923, 9.993, 0.0], [-7.693, -6.662, 0.0], [2.537, 3.329, 36.109]], "species": ["Sc", "Sc", "Pt", "Sc", "Pt", "Pt", "Pt", "Pt", "Pt", "Pt", "Pt", "Pt", "Si", "Si", "Pt", "Pt", "Pt", "Sc", "Sc", "Sc", "Pt", "Pt", "Pt", "Pt", "Si", "Si", "Si", "Pt", "Pt", "Si", "Si", "Si", "Si", "Si", "Si", "Si", "Si", "Si", "Si", "Si", "Si", "Si", "Si", "Si", "Si", "Si", "Si", "Si", "Si", "Si", "Si", "Si", "Si", "Si", "Si", "Si", "Si", "Si", "Si", "Si", "Si", "Si", "Si", "Si", "Si", "Si", "Si", "Si", "Si", "Si", "Si", "Si", "Si", "Si", "Si", "Si", "Si", "Si", "Si", "Si", "Si", "Si", "Si", "Si", "Si", "Si", "Si", "Si", "Si", "Si", "Si", "Si", "Si", "Si", "Si", "Si", "Si", "Si", "Si", "Si", "Si", "Si", "Si", "Si", "Si", "Si", "Si", "Si", "Si", "Si", "Si", "Si", "Si", "Si", "Si", "Si", "Pt", "Si", "Si", "Si", "Pt", "Pt", "Pt", "Si", "Pt", "Pt", "Sc", "Sc", "Pt", "Pt", "Pt", "Pt", "Pt", "Sc", "Si", "Si", "Si", "Pt", "Pt", "Pt", "Pt", "Pt", "Pt", "Pt", "Pt", "Pt", "Sc", "Sc", "Sc", "Pt", "Pt", "Pt", "Pt", "Pt", "Pt", "Sc", "Sc", "Sc", "Pt", "Pt", "Pt", "Pt", "Pt", "Pt", "Pt", "Pt", "Pt", "Sc", "Sc", "Sc", "Pt", "Pt", "Pt"], "cartesian_positions_angstrom": [[-2.767, 7.631, -14.659], [-4.753, 1.903, -14.627], [-3.848, -3.006, -14.743], [-6.644, -3.539, -14.578], [-3.643, 4.859, -14.725], [-5.681, -0.784, -14.75], [-2.917, -0.349, -14.658], [-6.662, 4.131, -14.618], [-1.814, 2.703, -14.532], [-7.662, 1.503, -14.641], [-8.41, -1.243, -14.685], [-7.636, -6.316, -14.419], [-1.924, 0.82, -12.932], [-5.005, 4.364, -12.884], [-4.22, 6.666, -12.519], [-6.594, 0.338, -12.466], [-4.921, -4.113, -12.368], [-4.333, -1.322, -12.46], [-2.061, 5.072, -12.524], [-7.559, 2.971, -12.248], [-3.259, 2.655, -12.076], [-7.252, -2.222, -11.709], [-7.548, -5.03, -11.85], [-1.789, 7.732, -11.706], [-5.041, 1.341, -11.11], [-1.37, 3.117, -10.622], [-7.878, -0.204, -10.583], [-5.518, 3.564, -10.654], [-2.992, 0.098, -10.614], [-3.915, 7.827, -10.539], [-0.441, -0.203, -10.514], [-6.02, -3.753, -10.414], [-3.847, 6.776, -8.346], [-1.85, 3.305, -8.288], [-3.831, 0.015, -8.352], [-5.8, 3.346, -8.333], [-7.674, -0.0, -8.243], [-9.63, 3.322, -8.209], [-5.771, -3.379, -8.136], [-3.838, 4.475, -7.583], [-5.739, 1.14, -7.488], [-1.941, 1.102, -7.445], [-3.84, -2.183, -7.466], [-7.685, -2.215, -7.437], [-1.916, 7.772, -7.445], [-7.689, 4.394, -7.426], [-7.693, -2.221, -5.104], [-1.923, 7.773, -5.104], [-5.77, 1.11, -5.104], [-7.693, 4.442, -5.104], [-1.923, 1.11, -5.104], [-3.846, 4.442, -5.104], [-3.846, -2.221, -5.104], [-5.77, -1.11, -4.318], [-7.693, 2.221, -4.318], [-3.846, 2.221, -4.318], [-5.77, 5.552, -4.318], [-7.693, -4.442, -4.318], [-1.923, 5.552, -4.318], [-1.923, -1.11, -4.318], [-5.77, -1.11, -1.963], [-7.693, 2.221, -1.963], [-3.846, 2.221, -1.963], [-5.77, 5.552, -1.963], [-7.693, -4.442, -1.963], [-1.923, 5.552, -1.963], [-1.923, -1.11, -1.963], [-3.846, 0.0, -1.178], [-5.77, 3.331, -1.178], [-1.923, 3.331, -1.178], [-3.846, 6.662, -1.178], [-5.77, -3.331, -1.178], [-7.693, 0.0, -1.178], [-1.923, 9.993, -1.178], [-3.846, 0.0, 1.178], [-5.77, 3.331, 1.178], [-1.923, 3.331, 1.178], [-3.846, 6.662, 1.178], [-5.77, -3.331, 1.178], [-7.693, 0.0, 1.178], [-1.923, 9.993, 1.178], [-1.923, 1.11, 1.963], [-3.846, 4.442, 1.963], [-7.693, -2.221, 1.963], [-1.923, 7.773, 1.963], [-3.846, -2.221, 1.963], [-5.77, 1.11, 1.963], [-7.693, 4.442, 1.963], [-1.923, 1.11, 4.318], [-3.846, 4.442, 4.318], [-7.693, -2.221, 4.318], [-1.923, 7.773, 4.318], [-3.846, -2.221, 4.318], [-5.77, 1.11, 4.318], [-7.693, 4.442, 4.318], [-7.693, -4.442, 5.104], [-1.923, 5.552, 5.104], [-5.77, -1.11, 5.104], [-7.693, 2.221, 5.104], [-1.923, -1.11, 5.104], [-3.846, 2.221, 5.104], [-5.77, 5.552, 5.104], [-7.668, 2.228, 7.461], [-1.911, 5.569, 7.468], [-5.729, 5.582, 7.487], [-1.949, -1.167, 7.386], [-7.711, -4.416, 7.409], [-5.787, -1.121, 7.556], [-3.784, 2.236, 7.59], [-7.761, -6.665, 8.114], [-5.764, 3.373, 8.297], [-3.8, 6.68, 8.328], [-5.783, -3.391, 8.282], [-7.72, 0.027, 8.335], [-3.81, -0.042, 8.305], [-1.836, 3.394, 8.385], [-0.786, 0.4, 10.337], [-8.601, 2.198, 10.328], [-6.375, -4.37, 10.401], [-6.738, 3.782, 10.451], [-8.676, -0.121, 10.49], [-0.914, 3.24, 10.594], [-4.049, 7.148, 10.632], [-3.066, -0.592, 10.49], [-2.561, 5.054, 12.002], [-6.728, 5.456, 12.312], [-6.679, -2.274, 12.424], [-4.646, 3.127, 12.491], [-7.492, 2.619, 12.464], [-5.574, 0.394, 12.551], [-7.576, -5.159, 12.609], [-3.914, -1.776, 12.409], [-2.819, 0.898, 12.398], [-2.825, 8.675, 12.535], [-7.989, 0.299, 12.765], [-4.496, 6.155, 12.821], [-1.75, 3.004, 12.896], [-8.937, 1.47, 14.688], [-5.097, 4.795, 14.709], [-7.038, -0.781, 14.718], [-6.002, 2.107, 14.762], [-7.937, -3.446, 14.764], [-5.125, -2.931, 14.696], [-4.09, 7.563, 14.74], [-3.194, 2.56, 14.763], [-1.203, 0.306, 14.757], [-7.923, 4.284, 14.779], [-2.186, 5.371, 14.705], [-4.098, -0.193, 14.746], [-2.479, 7.019, 16.963], [-4.464, 1.454, 17.002], [-6.33, -4.042, 17.006], [-8.272, -1.838, 16.982], [-2.519, -0.761, 16.978], [-6.345, 3.738, 16.992], [-5.412, 6.484, 17.017], [-7.298, 0.921, 17.024], [-1.536, 1.997, 17.004], [-3.458, 4.281, 16.94], [-5.396, -1.301, 16.986], [-9.199, 3.125, 16.97], [-3.796, -1.857, 19.274], [-7.577, 2.633, 19.205], [-1.844, 3.709, 19.175], [-3.757, 5.922, 19.22], [-5.719, 0.312, 19.263], [-7.609, -5.206, 19.187], [-6.652, -2.378, 19.28], [-2.821, 8.688, 19.158], [-4.728, 3.204, 19.146], [-6.678, 5.433, 19.268], [-8.589, -0.205, 19.246], [-2.87, 0.88, 19.188]]}, "structure_relaxed_in_r2scan": {"lattice_angstrom": [[-1.923, 9.993, 0.0], [-7.693, -6.662, 0.0], [2.549, 3.349, 36.061]], "species": ["Sc", "Sc", "Pt", "Sc", "Pt", "Pt", "Pt", "Pt", "Pt", "Pt", "Pt", "Pt", "Si", "Si", "Pt", "Pt", "Pt", "Sc", "Sc", "Sc", "Pt", "Pt", "Pt", "Pt", "Si", "Si", "Si", "Pt", "Pt", "Si", "Si", "Si", "Si", "Si", "Si", "Si", "Si", "Si", "Si", "Si", "Si", "Si", "Si", "Si", "Si", "Si", "Si", "Si", "Si", "Si", "Si", "Si", "Si", "Si", "Si", "Si", "Si", "Si", "Si", "Si", "Si", "Si", "Si", "Si", "Si", "Si", "Si", "Si", "Si", "Si", "Si", "Si", "Si", "Si", "Si", "Si", "Si", "Si", "Si", "Si", "Si", "Si", "Si", "Si", "Si", "Si", "Si", "Si", "Si", "Si", "Si", "Si", "Si", "Si", "Si", "Si", "Si", "Si", "Si", "Si", "Si", "Si", "Si", "Si", "Si", "Si", "Si", "Si", "Si", "Si", "Si", "Si", "Si", "Si", "Si", "Si", "Pt", "Si", "Si", "Si", "Pt", "Pt", "Pt", "Si", "Pt", "Pt", "Sc", "Sc", "Pt", "Pt", "Pt", "Pt", "Pt", "Sc", "Si", "Si", "Si", "Pt", "Pt", "Pt", "Pt", "Pt", "Pt", "Pt", "Pt", "Pt", "Sc", "Sc", "Sc", "Pt", "Pt", "Pt", "Pt", "Pt", "Pt", "Sc", "Sc", "Sc", "Pt", "Pt", "Pt", "Pt", "Pt", "Pt", "Pt", "Pt", "Pt", "Sc", "Sc", "Sc", "Pt", "Pt", "Pt"], "cartesian_positions_angstrom": [[-2.797, 7.595, -14.67], [-4.77, 1.915, -14.64], [-3.879, -3.0, -14.716], [-6.663, -3.555, -14.601], [-3.719, 4.826, -14.705], [-5.702, -0.79, -14.694], [-2.908, -0.334, -14.65], [-6.674, 4.142, -14.585], [-1.853, 2.682, -14.526], [-7.675, 1.465, -14.586], [-8.455, -1.268, -14.651], [-7.643, -6.325, -14.406], [-1.895, 0.814, -12.931], [-5.02, 4.374, -12.824], [-4.229, 6.654, -12.51], [-6.476, 0.382, -12.423], [-4.961, -4.096, -12.375], [-4.295, -1.351, -12.454], [-2.114, 5.013, -12.518], [-7.522, 2.96, -12.237], [-3.258, 2.601, -12.048], [-7.284, -2.176, -11.755], [-7.544, -5.058, -11.798], [-1.796, 7.741, -11.751], [-4.984, 1.328, -10.994], [-1.328, 3.109, -10.604], [-7.833, -0.124, -10.611], [-5.487, 3.536, -10.613], [-2.954, 0.077, -10.59], [-3.903, 7.792, -10.515], [-0.389, -0.247, -10.478], [-6.063, -3.668, -10.431], [-3.851, 6.761, -8.331], [-1.851, 3.309, -8.292], [-3.826, -0.002, -8.332], [-5.802, 3.324, -8.302], [-7.682, 0.011, -8.253], [-9.619, 3.316, -8.181], [-5.772, -3.359, -8.15], [-3.835, 4.462, -7.587], [-5.735, 1.12, -7.481], [-1.936, 1.108, -7.446], [-3.836, -2.192, -7.461], [-7.689, -2.208, -7.444], [-1.922, 7.764, -7.437], [-7.685, 4.407, -7.436], [-7.693, -2.221, -5.104], [-1.923, 7.773, -5.104], [-5.77, 1.11, -5.104], [-7.693, 4.442, -5.104], [-1.923, 1.11, -5.104], [-3.846, 4.442, -5.104], [-3.846, -2.221, -5.104], [-5.77, -1.11, -4.318], [-7.693, 2.221, -4.318], [-3.846, 2.221, -4.318], [-5.77, 5.552, -4.318], [-7.693, -4.442, -4.318], [-1.923, 5.552, -4.318], [-1.923, -1.11, -4.318], [-5.77, -1.11, -1.963], [-7.693, 2.221, -1.963], [-3.846, 2.221, -1.963], [-5.77, 5.552, -1.963], [-7.693, -4.442, -1.963], [-1.923, 5.552, -1.963], [-1.923, -1.11, -1.963], [-3.846, 0.0, -1.178], [-5.77, 3.331, -1.178], [-1.923, 3.331, -1.178], [-3.846, 6.662, -1.178], [-5.77, -3.331, -1.178], [-7.693, 0.0, -1.178], [-1.923, 9.993, -1.178], [-3.846, 0.0, 1.178], [-5.77, 3.331, 1.178], [-1.923, 3.331, 1.178], [-3.846, 6.662, 1.178], [-5.77, -3.331, 1.178], [-7.693, 0.0, 1.178], [-1.923, 9.993, 1.178], [-1.923, 1.11, 1.963], [-3.846, 4.442, 1.963], [-7.693, -2.221, 1.963], [-1.923, 7.773, 1.963], [-3.846, -2.221, 1.963], [-5.77, 1.11, 1.963], [-7.693, 4.442, 1.963], [-1.923, 1.11, 4.318], [-3.846, 4.442, 4.318], [-7.693, -2.221, 4.318], [-1.923, 7.773, 4.318], [-3.846, -2.221, 4.318], [-5.77, 1.11, 4.318], [-7.693, 4.442, 4.318], [-7.693, -4.442, 5.104], [-1.923, 5.552, 5.104], [-5.77, -1.11, 5.104], [-7.693, 2.221, 5.104], [-1.923, -1.11, 5.104], [-3.846, 2.221, 5.104], [-5.77, 5.552, 5.104], [-7.659, 2.218, 7.445], [-1.901, 5.566, 7.467], [-5.72, 5.586, 7.48], [-1.94, -1.176, 7.389], [-7.687, -4.412, 7.42], [-5.79, -1.109, 7.548], [-3.77, 2.235, 7.603], [-7.747, -6.669, 8.09], [-5.763, 3.373, 8.296], [-3.796, 6.671, 8.318], [-5.759, -3.371, 8.269], [-7.71, 0.036, 8.318], [-3.806, -0.055, 8.287], [-1.816, 3.401, 8.379], [-0.927, 0.384, 10.292], [-8.671, 2.287, 10.275], [-6.314, -4.307, 10.401], [-6.744, 3.821, 10.45], [-8.735, -0.01, 10.474], [-0.886, 3.185, 10.572], [-3.978, 7.142, 10.633], [-3.114, -0.665, 10.475], [-2.491, 5.036, 11.996], [-6.712, 5.472, 12.338], [-6.664, -2.293, 12.431], [-4.652, 3.146, 12.455], [-7.53, 2.639, 12.431], [-5.591, 0.388, 12.535], [-7.545, -5.183, 12.532], [-3.91, -1.791, 12.408], [-2.861, 0.878, 12.369], [-2.818, 8.711, 12.547], [-7.987, 0.307, 12.747], [-4.455, 6.171, 12.797], [-1.755, 2.947, 12.852], [-8.909, 1.48, 14.679], [-5.103, 4.813, 14.679], [-7.047, -0.786, 14.688], [-6.01, 2.123, 14.703], [-7.951, -3.49, 14.733], [-5.136, -2.927, 14.685], [-4.094, 7.578, 14.725], [-3.206, 2.544, 14.72], [-1.198, 0.322, 14.718], [-7.929, 4.291, 14.757], [-2.185, 5.36, 14.686], [-4.106, -0.192, 14.742], [-2.469, 7.002, 16.924], [-4.478, 1.469, 16.969], [-6.332, -4.043, 16.983], [-8.273, -1.838, 16.951], [-2.515, -0.746, 16.954], [-6.354, 3.734, 16.96], [-5.415, 6.488, 16.997], [-7.299, 0.933, 16.996], [-1.556, 2.008, 16.984], [-3.457, 4.279, 16.898], [-5.399, -1.292, 16.962], [-9.211, 3.137, 16.944], [-3.789, -1.85, 19.249], [-7.596, 2.634, 19.185], [-1.86, 3.707, 19.154], [-3.771, 5.926, 19.202], [-5.724, 0.328, 19.237], [-7.629, -5.205, 19.166], [-6.649, -2.376, 19.233], [-2.831, 8.696, 19.12], [-4.734, 3.198, 19.118], [-6.686, 5.42, 19.248], [-8.606, -0.192, 19.214], [-2.889, 0.9, 19.165]]}}], "notes_on_the_results": {"notes": ["at hole barriers under 0.25 eV the Fermi level is inside r²SCAN's own valence band, whose holes may hold the barrier up", "in all of its cells the two crystals have mixed, so the interface isn't abrupt: the barrier there is that of the mixed layer found, and not of the contact's own crystal and face, and the interface energy includes the heat of that reaction, as far as this thin cell and short search let it go", "the search could add or remove atoms at the chemical potentials given, as if from a reservoir, and the interface energy includes what that gained; had the two crystals been their only source, with pure elements left over, the same cells would give 0.03 J/m², or less if those elements reacted in turn"]}, "run_times": ["structure search with the learned potential PET-MAD, 4 runs (173 to 226 atoms): 742 to 1,070 s each on 16 vCPUs (AMD EPYC, Intel Xeon).", "r²SCAN relaxation in our DFT code, 2 runs (173 to 177 atoms): 125 to 265 s each on 16 vCPUs (AMD EPYC, Intel Xeon).", "r²SCAN single point in our DFT code (177 atoms): 526 s on 16 vCPUs (AMD EPYC).", "r²SCAN single point in our DFT code (173 atoms): 276 s on 16 vCPUs (AMD EPYC)."]}